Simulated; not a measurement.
{"formula": "Zn2VO(PO4)2", "space_group": "I4cm", "property": "surface energy and band edges", "of": {"face": "(1 0 0)", "termination": "half a plane of VO, with O at 0.94 Å beneath it as cut"}, "method": {"name": "r²SCAN+U (U = 1 eV on V) on a slab, with HSE06 for the band edges that are marked so", "program": "dft", "known_error": "Magnets with a gap are untested, and on ten faces of other crystals ionisation energies were on average 0.8 eV too low in r²SCAN and 0.4 eV off in HSE06, and up to 1.7 and 1.1 too low. No slab in those tests had a U."}, "notes": ["The slab was started in the crystal's magnetic order, and no other was tried at the face.", "The band edges are the crystal's own, and leave out the face's states in the gap.", "The moments are sizes, for each element's outermost atoms, however deep those lie. Each is within a sphere whose radius is about 0.4 of its atom's shortest bond, so a change in that bond at the face changes the value by that alone.", "The cut leaves half of one plane on each side, and a face that ends in a whole plane can have very different values.", "The cut breaks 7.4 V–O (1.58 to 2.01 Å) and 4.9 Zn–O (2.01 Å) bonds per nm², for the two new faces together.", "The slab is bare and stoichiometric. A learned potential (PET-OMat) chose its cut and starting positions, from which r²SCAN+U relaxed it, with its middle held. A reconstruction may have been missed.", "The remaining notes are on the crystal's structure and ground state.", "r²SCAN+U can choose the wrong magnetic order, or give one to a crystal that really has none.", "A U can give moments to a compound with one d electron that really has none, as it does the metal SrVO₃, and VO₂, whose ions really pair."], "caution": "Some of these results are doubtful; see the notes after them.", "structure": {"cell": {"a": 8.91, "c": 9.07}, "sites": [["Zn", "8c", 0.1182, 0.6182, 0], ["V", "4a", 0, 0, 0.164], ["P", "8c", 0.1937, 0.6937, 0.6448], ["O", "4a", 0, 0, 0.3382], ["O", "8c", 0.105, 0.605, 0.5275], ["O", "8c", 0.1493, 0.6493, 0.797], ["O", "16d", 0.1354, 0.173, 0.6121]], "relaxed_in": "r²SCAN+U (U = 1 eV on V)", "starting_structure": "a measured one from the Crystallography Open Database", "slab": {"atoms": 140, "thickness_A": 22.3, "surface_cell": {"a": 8.91, "b": 9.07, "gamma": 90.0}}}, "values": {"surface_energy_J_per_m2": 0.64, "ionisation_energy_eV": 7.13, "electron_affinity_eV": 4.08, "ionisation_energy_hse06_eV": 8.22, "electron_affinity_hse06_eV": 3.49, "gap_at_face_eV": 2.73, "filled_surface_states_above_valence_top_eV": 0.32, "tensile_surface_stress_averaged_over_directions_N_per_m": 1.3, "outer_atoms_move_out_from_slab_middle_A": {"V": -1.11, "O": 0.36}, "moment_within_spheres_of_topmost_atoms_μB": {"V": 0.72}, "their_moment_within_spheres_in_the_crystal_μB": {"V": 0.72}}, "ground_state": {"method": "r²SCAN+U", "program": "dft", "energy_above_hull_meV_per_atom": 5, "magnetic_order": "antiferromagnetic"}, "notes_on_the_results": {"notes": ["Those differ slightly, which adds to the error of any difference between the runs, and can by itself fail a check.", "Relaxing forms new V–O bonds of 1.55 Å in place of severed ones.", "It moves V atoms by up to 2.6 Å, so the values are of a face that has rearranged, and may no longer end as it was cut.", "In HSE06 the crystal and the slab may have their open shells in different states, so its band edges are less sure.", "In the slab's middle, the orbitals that have a U started from the crystal's own filling. Near its faces they went on from a thinner slab's, which had started from that too. The free atoms were slightly shaken. Some or all of the outer V ions ended in another filling than the crystal's. The outer ions' other fillings weren't searched, and one may lie lower."]}, "run_times": {"this_property": ["The learned potential PET-OMat, first guess at the structure, which DFT may not use (28 atoms): 12 s on 4 vCPUs (AMD EPYC).", "The learned potential PET-OMat, screening and relaxations of candidate slabs, 7 runs: from 16 s (at most 96 atoms) to 12 min (at most 200 atoms, 6 faces) on 16 vCPUs, summing to 33 min.", "r²SCAN+U relaxation in a fixed cell, 10 runs (spin-polarised): from 56 s (28 atoms, 54 k-points, 6 steps) to 21 min (140 atoms, 9 k-points, cell with vacuum, 11 steps) on 16 vCPUs (AMD EPYC), summing to 58 min.", "r²SCAN+U relaxation in a fixed cell (140 atoms, 25 k-points, spin-polarised, cell with vacuum, 6 steps): 19 min on 32 vCPUs (AMD EPYC).", "r²SCAN+U single point, 20 runs (spin-polarised): from 12 s (28 atoms, 54 k-points) to 18 min (84 atoms, 49 k-points, cell with vacuum) on 16 vCPUs (AMD EPYC), summing to 69 min.", "r²SCAN+U single point, 2 runs (28 atoms, 36 k-points, spin-polarised): 71 s each on 4 vCPUs (AMD EPYC).", "r²SCAN+U single point, 2 runs (140 atoms, 49 k-points, spin-polarised, cell with vacuum): 24 to 38 min each on 32 vCPUs (AMD EPYC).", "r²SCAN+U single point with band energies, 2 runs (spin-polarised, cell with vacuum): 9.5 min (140 atoms, 9 k-points, bands at 17 k-points) and 10 min (168 atoms, 6 k-points, bands at 14 k-points) on 16 vCPUs (AMD EPYC).", "r²SCAN+U single point with band energies, 2 runs (28 atoms, bands at 1 k-point, spin-polarised): 19 s (16 k-points) and 26 s (3×3×3 k-mesh) on 4 vCPUs (AMD EPYC).", "r²SCAN+U single point with band energies (140 atoms, 49 k-points, bands at 20 k-points, spin-polarised, cell with vacuum): 25 min on 32 vCPUs (AMD EPYC).", "HSE06 single point with band energies (28 atoms, 16 k-points, bands at 4 k-points, spin-polarised): 90 s on 16 vCPUs (AMD EPYC).", "HSE06 single point, 3 runs (spin-polarised, cell with vacuum): from 54 min (112 atoms, 2 k-points) to 2.3 h (84 atoms, 9 k-points) on 32 vCPUs (AMD EPYC), summing to 4.4 h.", "r²SCAN+U single point (140 atoms, 9 k-points, spin-polarised, cell with vacuum): 24 min on 32 vCPUs (AMD EPYC).", "Together these used 258 vCPU-hours.", "These runs were for 5 cuts of its faces together."]}}